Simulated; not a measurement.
{"formula": "La2O2(CN2)", "space_group": "P-3m1", "property": "spin–orbit splittings at the band edges", "method": {"name": "r²SCAN with spin–orbit coupling", "program": "dft", "known_error": "In our tests on 11 semiconductors with no atom heavier than tellurium, r²SCAN's split-off energies were typically 5% under the measured ones (in Carrier and Wei, arXiv:cond-mat/0403409), while its gaps are usually too narrow, and its spin splittings have had only one test against measurement (Sakano et al., arXiv:1205.3005)."}, "notes": ["The bands, and so the gap, were made self-consistent with spin–orbit coupling, with no atom moved.", "The crystal has an inversion, which with time reversal keeps every level twofold, so no band's spins are split.", "Coordinates of k are in the reciprocal axes of the conventional cell.", "The remaining notes are on the crystal's structure and ground state.", "The gap in r²SCAN is typically 20 to 30% too narrow, by our tests."], "structure": {"cell": {"a": 3.999, "c": 8.404}, "sites": [["La", "2d", "1/3", "2/3", 0.3173], ["C", "1a", 0, 0, 0], ["O", "2d", "1/3", "2/3", 0.6034], ["N", "2c", 0, 0, 0.1462]], "relaxed_in": "r²SCAN", "starting_structure": "a calculated one, made by putting other elements into a structure from the Materials Project or the Crystallography Open Database and relaxing it with the learned potential PET-OMat"}, "values": {"r²SCAN_gap_without_the_coupling_eV": 4.07, "r²SCAN_gap_with_the_coupling_eV": 4.07, "valence_top_at": "near k = (0.13, 0, 0.06)", "conduction_bottom_at": "K", "valence_spin_splitting_meV": 0, "valence_spin_splitting_coefficient_α_eV_Å": 0, "conduction_spin_splitting_meV": 0, "conduction_spin_splitting_coefficient_α_eV_Å": 0}, "ground_state": {"method": "r²SCAN", "program": "dft", "energy_above_hull_meV_per_atom": 0, "magnetic_order": "none"}, "notes_on_the_results": {"notes": ["Without the coupling, neither edge is a threefold level that lies clear of the other bands, so no split-off energy is given."]}, "run_times": {"this_property": ["r²SCAN+SOC single point with band energies (7 atoms, 108 k-points, with a search for the band edges over many further k-points): 7 s on 16 vCPUs (AMD EPYC)."]}}